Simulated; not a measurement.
{"formula": "Pa2O4F", "space_group": "R-3m", "property": "magnetic ordering temperature, exchange couplings and magnons", "method": {"name": "r²SCAN linear response, with a classical Monte Carlo", "program": "The DFT code and UppASD 6.0.2", "known_error": "Our tests had too few crystals with such spins to give its error, but a weak ferromagnet's temperature can be over ten times too high."}, "notes": ["These values belong to the calculated collinear order, which may well not be the real one, and another order would have others.", "The spins are turned slightly, with all the electrons free to relax, and the energy is mapped on E = −Σ J e·e over pairs of unit vectors, so a positive J favours parallel spins.", "The response is on a k-mesh of 1,014 points, with 82 empty bands and a smearing of 0.1 eV.", "The Curie–Weiss temperature is much rougher than an ordering temperature, and can have the wrong sign where couplings compete.", "The remaining notes are on the crystal's structure and ground state.", "Few compounds of Pa have been made, so a missing competing phase is likelier than usual.", "A partly filled 5f shell has several states in r²SCAN, and a calculation can end in one that is up to 0.1 eV per atom above the lowest, with another gap and another ranking of the magnetic orders.", "r²SCAN can give a metal moments that are too large, or that the real one lacks, and can choose the wrong order."], "caution": "Some of these results are doubtful; see the notes after them.", "values": {"curie_temperature_K": null}, "structure": {"cell": {"a": 3.822, "c": 23.383}, "sites": [["Pa", "6c", 0, 0, 0.0983], ["O", "6c", 0, 0, 0.1988], ["O", "6c", 0, 0, 0.4082], ["F", "3a", 0, 0, 0]], "relaxed_in": "r²SCAN", "starting_structure": "a calculated one from the Alexandria database"}, "ground_state": {"method": "r²SCAN", "program": "dft", "energy_above_hull_meV_per_atom": 0, "magnetic_order": "ferromagnetic", "kind_of_order_is_decided_in_this_method": false}, "notes_on_the_results": {"notes": ["Because of the f moments of Pa, none of the figures below is given as a value.", "An oxide or a halide without a gap is often a false metal, whose couplings can be far from the real crystal's.", "In this calculation it is a metal. Its spins are Pa 0.50 μB, with what they induce around them. Spin–orbit coupling is left out, and the functional describes the f moments of Pa badly, so what follows may be far from the truth.", "The chief couplings in meV, each with the first atom's number of such neighbours: Pa–Pa +21.5 (2 at 3.82 Å), +3.0 (4 at 3.82 Å), +4.8 (2 at 3.89 Å), +0.3 (1 at 3.89 Å), +0.39 (1 at 4.60 Å), −0.7 (4 at 6.62 Å), −0.1 (2 at 6.62 Å), −0.8 (2 at 6.66 Å), +0.2 (4 at 6.66 Å), −0.8 (2 at 7.64 Å), +0.1 (4 at 7.64 Å).", "All of one atom's couplings add up to: Pa +60.4 meV. The model fades them out between 7 and 14 Å, and each sum is of the faded ones, though the chief couplings are given whole. Pairs that the crystal's symmetry relates have different couplings in this order, which no Heisenberg model on a rigid lattice would give. One cause may be that the order strains the cell, so that the pairs' lengths differ from those listed by up to 0.04 Å. The couplings are therefore averaged for all but the magnons, and then add up to: Pa +60.4 meV.", "In the model this order is stable against every small turn, so no spiral, canting or other order lies lower.", "In a classical Monte Carlo (UppASD) it orders at 137 K, against 234 K in mean field. In one direction its order has next to no stiffness, since its layers or chains are hardly coupled or since couplings cancel, and a lone layer or chain of such spins never quite orders. So the Monte Carlo's figure is only an estimate: the temperature at which the order spreads across the finite sample that was simulated, or across one of its layers. Whether and where the real crystal orders would depend on its anisotropy and on quantum fluctuations, which are left out. The Curie–Weiss temperature is +234 K.", "Magnons, by UppASD's linear spin-wave theory without anisotropy: their band is 443 meV wide, and the stiffness D of ħω = Dq² is 182 meV Å², the geometric mean of three principal values that run from 27 to 920. That is an exchange stiffness A of 0.74 pJ/m. The higher magnons would be broadened by the electrons' spin flips. The model holds these small moments at a fixed size, so its magnons may be far off.", "The remaining notes are on the crystal's structure and ground state.", "The ground state's moments on protactinium are the spins alone, without the orbital moments that spin–orbit coupling brings. The real moments on protactinium, and their order, may be quite different, or they may vanish.", "The magnetic order is undecided, since the lowest states are too close to rank with confidence.", "A distortion to a lower symmetry strains the crystal by up to 1.1% and shifts atoms by up to 0.02 Å, which is averaged out in the structure that is given.", "r²SCAN puts the filled 5f levels of protactinium too high and the empty ones too low, which can close a gap, and then makes its magnetic order unreliable. Such salts are usually insulators, so the real crystal may well have a gap.", "Spin–orbit coupling takes the ground state's density of states at the Fermi level from 0.39 to 0.67 per eV per atom. So large a change may come from a sharp peak, and is then unreliable."]}, "run_times": {"this_property": ["r²SCAN single point (7 atoms, 144 k-points, spin-polarised, light settings): 18 s on 4 vCPUs (Intel Xeon).", "r²SCAN single point with exchange couplings (7 atoms, 1,014 k-points, spin-polarised): 34 min on 16 vCPUs (Intel Xeon).", "UppASD, classical Heisenberg Monte Carlo temperature scan with the model's ground state and spin waves (2 spins and 234 couplings per cell, supercells of some thousands of spins): 28 s on 16 vCPUs (AMD EPYC).", "Together these used 9.3 vCPU-hours."]}}